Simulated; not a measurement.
{"material": "P6/mmm VB₂(10-11) on Pm-3m MgAu(111)", "family": "joints between two conductors", "design": {"substrate": "MgAu", "film": "VB2", "fit": 1}, "method": "One abrupt interface between two stoichiometric slabs in vacuum, at 0 K, with the film strained to the substrate. Indices are on the axes of each space group's standard setting. Each crystal was relaxed beforehand in r²SCAN+rVV10 in VASP. The learned potential PET-MAD ranked its faces and endings, and with D3 chose the arrangement, and but for magnetic metals and some other magnets set the film's thinning and inner displacements and each slab's far face, which DFT holds as they are. r²SCAN+rVV10 in our DFT code (PAW, 480 eV, dipole correction) relaxed up to 6 Å on each side of the interface, and the same atoms of each slab alone, for up to three pairs of endings. The values are those of the pair with the highest work of separation less the cost of its two cuts, which is the potential's less what the bare slabs gain in DFT.", "check_against_measurements": {"summary": "The works were compared with published values for 30 pairs. The 6 pairs of solid elements, whose values rest on estimated surface energies, were 0.27 J/m² off (root mean square), but the 24 of a metal on a carbide, nitride or boride, mostly measured as liquid drops and then raised by 28% (the median by which the solid metals' calculated surface energies exceed their liquids' measured surface tensions), were 1.3 J/m² too high on average, and their differences hardly beat predicting none (1.15 against 1.26 J/m²). The work functions of 41 faces, nearly all of elements, were 0.31 eV off, and 0.11 eV too low on average. Works between other compounds, and the distance, are unchecked. About a fifth of the library was added after this comparison: most of its magnets, ordered alloys and semimetals, every crystal of over 24 atoms, and those with Pr, Nd or a noble gas.", "properties": {"work of separation": {"bar": "missed, with an error in a change of 1.18 J/m², against a bar of 0.45 and 1.44 for predicting no change", "least_change_taken_as_resolved": "1.45 J/m²"}, "contact potential": {"bar": "missed, with an error in a change of 0.41 eV, against a bar of 0.30 and 0.82 for predicting no change", "least_change_taken_as_resolved": "0.45 eV"}}}, "warnings": ["Nothing tests whether the two crystals would react, or whether this interface could be grown. Other faces, endings or oxygen contents can give very different values."], "substrate": {"formula": "MgAu", "space_group": "Pm-3m", "lattice_lengths_A": [3.253, 3.253, 3.253], "face": "(111)", "cells_in_the_ending": 1, "outer_planes_before_relaxing": "Au, Mg at 0.9 Å, Au at 1.9 Å, Mg at 2.8 Å", "bare_work_function_eV": 4.38}, "film": {"formula": "VB2", "space_group": "P6/mmm", "lattice_lengths_A": [2.986, 2.986, 3.008], "face": "(10-11)", "cells_in_the_ending": 1, "outer_planes_before_relaxing": "B, V at 0.3 Å, B at 0.7 Å, B at 2.0 Å", "note": "The lattice lengths are the unstrained crystal's, and the bare levels the strained film's.", "bare_work_function_eV": 4.71}, "fit": "6 cells of VB₂(10-11) on 4 of MgAu(111), with [10-1-2] along [1-21], in 73.3 Å² and 164 atoms; the film is strained by +2.7% and +0.4% in the plane and −0.3% along its normal", "values": {"work_of_separation_J_per_m2": 2.0, "shortest_distance_across_A": 2.22, "contact_potential_eV": 0.33}, "standard_errors": {"work_of_separation_J_per_m2": 0.03, "contact_potential_eV": 0.41, "shortest_distance_across_A": 0.03}, "definitions": {"work_of_separation_J_per_m2": "The energy to part the interface into two relaxed slabs, with the film still strained.", "shortest_distance_across_A": "The shortest distance between an atom of the substrate and one of the film.", "contact_potential_eV": "The film's work function less the substrate's, on the bare faces that join.", "standard_errors": "Rough allowances for tied endings, a field in a slab, charge in r²SCAN's bands or a semimetal's gap on the k-mesh. They aren't statistical, and leave out the method's own error."}, "search": ["the learned potential PET-MAD, with D3's dispersion, relaxed 32 placings of 2 pairs of endings, and has a work of separation of 2.30 J/m² for this one", "MgAu ends, before relaxing and in one cell of its face, in Au, Mg at 0.9 Å, Au at 1.9 Å, Mg at 2.8 Å", "VB₂ ends, before relaxing and in one cell of its face, in B, V at 0.3 Å, B at 0.7 Å, B at 2.0 Å"], "other_endings": ["in the same DFT with MgAu ending in Mg, Au at 0.9 Å, Mg at 1.9 Å, Au at 2.8 Å, which ranks 0.07 J/m² behind: contact potential +1.16 eV and work of separation 1.94 J/m² (its joined cell's furthest atom, of Mg, moved 0.31 Å)", "another pair of endings ties with the first, in this ranking or in the potential's alone, so its values could have come first"], "bonding": "shortest distance across 2.22 Å (B–Au, the film's atom first); contacts within 1.17 times their covalent radii and 0.7 Å of both atoms' shortest: B–Au 9.5 per nm² at 2.22–2.57 Å, B–Mg 5.5 per nm² at 2.54–2.58 Å, V–Au 5.5 per nm² at 2.75–2.94 Å, V–Mg 5.5 per nm² at 3.04–3.28 Å", "structure": {"cell_A": [[0.0, 7.969, 0.0], [-9.202, 0.0, 0.0], [0.0, 0.0, 38.4]], "symbols": "Mg Au Mg Au Mg Au Mg Au Mg Au Mg Au Mg Au Mg Au Mg Au Mg Au Mg Au Mg Au Mg Au Mg Au Mg Au Mg Au Mg Au Mg Au Mg Au Mg Au Mg Au Mg Au Mg Au Mg Au Mg Au Mg Au Mg Au Mg Au B V B B V B B V B B V B B V B B V B B V B B V B B V B B V B B V B B V B B V B B V B B V B B V B B V B B V B B V B B V B B V B B V B B V B B V B B V B B V B B V B B V B B V B B V B B V B B V B B V B B V B B V B B V B", "substrate_atoms": 56, "positions_from_the_learned_potential_A": [[-4.6, 2.66, 7.19], [-2.3, 1.33, 8.06], [-4.6, 7.97, 8.95], [-4.6, 2.65, 9.99], [-2.3, 1.33, 10.87], [-4.6, 7.97, 11.8], [-4.6, 2.66, 12.76], [-2.3, 1.33, 13.7], [-4.61, 0.0, 14.66], [-4.57, 2.68, 15.54], [-2.3, 1.33, 16.51], [-4.6, 0.01, 17.53], [-4.66, 2.8, 18.43], [-2.51, 1.41, 19.17], [-6.9, 6.64, 7.19], [-4.6, 5.31, 8.06], [-6.9, 3.98, 8.95], [-6.9, 6.64, 9.99], [-4.6, 5.31, 10.87], [-6.9, 3.98, 11.8], [-6.9, 6.64, 12.76], [-4.6, 5.31, 13.7], [-6.91, 3.97, 14.64], [-6.89, 6.59, 15.61], [-4.61, 5.32, 16.51], [-6.99, 3.9, 17.44], [-6.91, 6.48, 18.64], [-4.43, 5.39, 19.18], [-0.0, 2.66, 7.19], [-6.9, 1.33, 8.06], [-0.0, 7.97, 8.95], [-0.0, 2.65, 9.99], [-6.9, 1.33, 10.87], [-0.0, 7.97, 11.8], [-9.2, 2.66, 12.76], [-6.9, 1.33, 13.7], [-9.2, 7.96, 14.63], [-0.01, 2.6, 15.63], [-6.88, 1.29, 16.39], [-9.14, 7.88, 17.43], [-0.01, 2.48, 18.67], [-6.79, 1.22, 18.98], [-2.3, 6.64, 7.19], [-9.2, 5.31, 8.06], [-2.3, 3.98, 8.95], [-2.3, 6.64, 9.99], [-9.2, 5.31, 10.87], [-2.3, 3.98, 11.8], [-2.3, 6.64, 12.76], [-0.0, 5.31, 13.7], [-2.29, 3.99, 14.66], [-2.34, 6.67, 15.54], [-0.03, 5.28, 16.39], [-2.32, 4.0, 17.53], [-2.26, 6.78, 18.44], [-0.12, 5.2, 18.97], [-5.78, 5.13, 31.21], [-5.78, 7.48, 30.8], [-7.31, 5.76, 30.81], [-7.31, 6.83, 29.31], [-5.78, 5.12, 28.94], [-5.78, 7.39, 28.65], [-7.32, 4.53, 27.34], [-7.31, 6.79, 27.02], [-5.78, 5.08, 26.7], [-5.78, 6.21, 25.39], [-7.31, 4.5, 25.09], [-7.32, 6.76, 24.76], [-5.78, 3.9, 23.45], [-5.78, 6.18, 23.15], [-7.31, 4.46, 22.81], [-7.31, 5.56, 21.41], [-5.79, 3.85, 21.29], [-5.8, 6.17, 20.89], [-8.85, 5.13, 31.21], [-8.85, 7.48, 30.8], [-1.18, 5.76, 30.81], [-1.18, 6.83, 29.31], [-8.85, 5.12, 28.94], [-8.85, 7.39, 28.65], [-1.18, 4.53, 27.34], [-1.18, 6.79, 27.02], [-8.85, 5.08, 26.7], [-8.85, 6.21, 25.39], [-1.18, 4.5, 25.08], [-1.18, 6.76, 24.76], [-8.85, 3.91, 23.46], [-8.85, 6.18, 23.16], [-1.19, 4.47, 22.79], [-1.18, 5.57, 21.37], [-8.85, 3.84, 21.32], [-8.82, 6.19, 20.89], [-7.31, 1.14, 31.21], [-7.32, 3.49, 30.8], [-8.85, 1.77, 30.81], [-8.85, 2.84, 29.31], [-7.31, 1.13, 28.94], [-7.31, 3.4, 28.65], [-8.85, 0.54, 27.34], [-8.85, 2.8, 27.02], [-7.31, 1.09, 26.7], [-7.31, 2.23, 25.39], [-8.85, 0.51, 25.09], [-8.85, 2.78, 24.76], [-7.31, 7.89, 23.46], [-7.32, 2.19, 23.16], [-8.85, 0.48, 22.81], [-8.86, 1.58, 21.41], [-7.32, 7.83, 21.32], [-7.35, 2.21, 20.89], [-2.71, 5.13, 31.21], [-2.71, 7.48, 30.8], [-4.25, 5.76, 30.81], [-4.25, 6.83, 29.31], [-2.71, 5.12, 28.94], [-2.71, 7.39, 28.65], [-4.25, 4.53, 27.34], [-4.25, 6.79, 27.02], [-2.71, 5.08, 26.7], [-2.71, 6.21, 25.39], [-4.25, 4.49, 25.09], [-4.25, 6.76, 24.76], [-2.71, 3.9, 23.44], [-2.72, 6.18, 23.15], [-4.25, 4.45, 22.8], [-4.25, 5.6, 21.49], [-2.72, 3.87, 21.26], [-2.72, 6.17, 20.89], [-1.18, 1.14, 31.21], [-1.18, 3.49, 30.8], [-2.71, 1.77, 30.81], [-2.71, 2.84, 29.31], [-1.18, 1.13, 28.94], [-1.18, 3.4, 28.65], [-2.71, 0.54, 27.34], [-2.71, 2.8, 27.02], [-1.18, 1.09, 26.7], [-1.18, 2.23, 25.39], [-2.72, 0.51, 25.09], [-2.71, 2.78, 24.76], [-1.18, 7.88, 23.45], [-1.18, 2.19, 23.15], [-2.72, 0.47, 22.8], [-2.72, 1.61, 21.48], [-1.17, 7.83, 21.29], [-1.17, 2.18, 20.89], [-4.25, 1.14, 31.21], [-4.25, 3.49, 30.8], [-5.78, 1.77, 30.81], [-5.78, 2.84, 29.31], [-4.25, 1.13, 28.94], [-4.25, 3.4, 28.65], [-5.78, 0.54, 27.34], [-5.78, 2.8, 27.02], [-4.25, 1.09, 26.7], [-4.25, 2.23, 25.39], [-5.78, 0.51, 25.08], [-5.78, 2.78, 24.76], [-4.25, 7.89, 23.44], [-4.25, 2.19, 23.15], [-5.78, 0.48, 22.79], [-5.78, 1.59, 21.38], [-4.24, 7.85, 21.26], [-4.25, 2.19, 20.9]], "relaxed_positions_A": [[-4.6, 2.66, 7.19], [-2.3, 1.33, 8.06], [-4.6, 7.97, 8.95], [-4.6, 2.65, 9.99], [-2.3, 1.33, 10.87], [-4.6, 7.97, 11.8], [-4.6, 2.66, 12.76], [-2.3, 1.33, 13.7], [-4.61, -0.01, 14.66], [-4.56, 2.67, 15.55], [-2.3, 1.32, 16.53], [-4.59, 0.0, 17.55], [-4.65, 2.78, 18.45], [-2.49, 1.38, 19.2], [-6.9, 6.64, 7.19], [-4.6, 5.31, 8.06], [-6.9, 3.98, 8.95], [-6.9, 6.64, 9.99], [-4.6, 5.31, 10.87], [-6.9, 3.98, 11.8], [-6.9, 6.64, 12.76], [-4.6, 5.31, 13.7], [-6.91, 3.96, 14.64], [-6.89, 6.57, 15.63], [-4.61, 5.31, 16.53], [-6.98, 3.89, 17.45], [-6.91, 6.47, 18.65], [-4.44, 5.37, 19.2], [-0.0, 2.66, 7.19], [-6.9, 1.33, 8.06], [-0.0, 7.97, 8.95], [-0.0, 2.65, 9.99], [-6.9, 1.33, 10.87], [-0.0, 7.97, 11.8], [-9.2, 2.66, 12.76], [-6.9, 1.33, 13.7], [-9.2, 7.95, 14.63], [-0.01, 2.58, 15.64], [-6.87, 1.29, 16.4], [-9.14, 7.88, 17.44], [-0.01, 2.47, 18.67], [-6.79, 1.21, 19.0], [-2.3, 6.64, 7.19], [-9.2, 5.31, 8.06], [-2.3, 3.98, 8.95], [-2.3, 6.64, 9.99], [-9.2, 5.31, 10.87], [-2.3, 3.98, 11.8], [-2.3, 6.64, 12.76], [0.0, 5.31, 13.7], [-2.29, 3.98, 14.66], [-2.34, 6.65, 15.55], [-0.03, 5.27, 16.39], [-2.32, 3.99, 17.54], [-2.26, 6.76, 18.46], [-0.11, 5.19, 18.99], [-5.78, 5.13, 31.26], [-5.78, 7.47, 30.86], [-7.31, 5.75, 30.86], [-7.32, 6.83, 29.36], [-5.78, 5.11, 28.99], [-5.78, 7.39, 28.71], [-7.32, 4.53, 27.4], [-7.32, 6.79, 27.08], [-5.78, 5.07, 26.76], [-5.78, 6.21, 25.45], [-7.31, 4.5, 25.14], [-7.32, 6.76, 24.8], [-5.78, 3.91, 23.5], [-5.78, 6.2, 23.19], [-7.31, 4.47, 22.84], [-7.31, 5.59, 21.44], [-5.78, 3.85, 21.33], [-5.79, 6.18, 20.91], [-8.85, 5.13, 31.26], [-8.85, 7.47, 30.86], [-1.18, 5.75, 30.86], [-1.18, 6.83, 29.36], [-8.85, 5.11, 28.99], [-8.85, 7.39, 28.71], [-1.18, 4.53, 27.4], [-1.18, 6.79, 27.08], [-8.85, 5.07, 26.76], [-8.85, 6.21, 25.45], [-1.18, 4.5, 25.14], [-1.18, 6.76, 24.8], [-8.85, 3.92, 23.5], [-8.85, 6.19, 23.2], [-1.18, 4.48, 22.82], [-1.18, 5.59, 21.4], [-8.84, 3.86, 21.35], [-8.83, 6.19, 20.9], [-7.32, 1.14, 31.26], [-7.32, 3.49, 30.86], [-8.85, 1.77, 30.86], [-8.85, 2.84, 29.36], [-7.31, 1.13, 28.99], [-7.32, 3.4, 28.71], [-8.85, 0.54, 27.4], [-8.85, 2.8, 27.08], [-7.32, 1.09, 26.76], [-7.32, 2.22, 25.45], [-8.85, 0.52, 25.14], [-8.85, 2.78, 24.8], [-7.31, 7.9, 23.5], [-7.32, 2.21, 23.2], [-8.85, 0.49, 22.84], [-8.86, 1.6, 21.44], [-7.32, 7.84, 21.35], [-7.34, 2.21, 20.9], [-2.71, 5.13, 31.26], [-2.72, 7.47, 30.86], [-4.25, 5.75, 30.86], [-4.25, 6.83, 29.36], [-2.71, 5.11, 28.99], [-2.71, 7.39, 28.71], [-4.25, 4.53, 27.4], [-4.25, 6.79, 27.08], [-2.71, 5.07, 26.76], [-2.71, 6.21, 25.45], [-4.25, 4.49, 25.14], [-4.25, 6.77, 24.8], [-2.71, 3.92, 23.49], [-2.72, 6.2, 23.2], [-4.25, 4.46, 22.84], [-4.24, 5.62, 21.52], [-2.72, 3.87, 21.31], [-2.72, 6.19, 20.93], [-1.18, 1.14, 31.26], [-1.18, 3.49, 30.86], [-2.71, 1.77, 30.86], [-2.71, 2.84, 29.36], [-1.18, 1.13, 28.99], [-1.18, 3.4, 28.71], [-2.71, 0.54, 27.4], [-2.71, 2.8, 27.08], [-1.18, 1.09, 26.76], [-1.18, 2.22, 25.45], [-2.72, 0.51, 25.14], [-2.71, 2.78, 24.8], [-1.18, 7.9, 23.5], [-1.18, 2.21, 23.19], [-2.71, 0.48, 22.84], [-2.72, 1.63, 21.51], [-1.18, 7.84, 21.33], [-1.17, 2.2, 20.91], [-4.25, 1.14, 31.26], [-4.25, 3.49, 30.86], [-5.78, 1.77, 30.86], [-5.78, 2.84, 29.36], [-4.25, 1.13, 28.99], [-4.25, 3.4, 28.71], [-5.78, 0.54, 27.4], [-5.78, 2.8, 27.08], [-4.25, 1.09, 26.76], [-4.25, 2.22, 25.45], [-5.78, 0.51, 25.14], [-5.78, 2.78, 24.8], [-4.25, 7.9, 23.49], [-4.24, 2.22, 23.2], [-5.78, 0.49, 22.82], [-5.78, 1.61, 21.41], [-4.24, 7.85, 21.31], [-4.25, 2.2, 20.93]], "largest_force_eV_per_A": 0.015}, "run_times": ["structure search with the learned potential PET-MAD and D3 (164 atoms): 269 s on 16 vCPUs (AMD EPYC).", "r²SCAN+rVV10 relaxation of a slab in our DFT code, 5 runs (56 to 164 atoms): 39 to 254 s each on 16 vCPUs (AMD EPYC, Intel Xeon).", "r²SCAN+rVV10 single point of a slab in our DFT code, 5 runs (56 to 164 atoms): 37 to 495 s each on 16 vCPUs (AMD EPYC, Intel Xeon)."]}